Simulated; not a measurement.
{"property": "capture of carriers at a defect's level", "host": "α-Al₂O₃", "formula": "Al2O3", "space_group": "R-3c", "defect": "Ga on a site of Al next to Ga on a site of Al", "symbol": "Ga_Al–Ga_Al", "level": "(-1/-2)", "series": ["Capture at the levels of Ga_Al–Ga_Al in α-Al₂O₃", "Capture at the (-1/-2) level of Ga_Al in α-Al₂O₃, alone and with a neighbouring defect"], "method": "Every value is calculated by DFT, and not measured, in our plane-wave PAW DFT code. Each is under its method's name: the screened hybrid HSE06; DD-r²SCAN, which is r²SCAN with a share of 1/ε∞ = 0.322 of unscreened exact exchange; the middle-range hybrid HISS; or plain r²SCAN, whose gap is too narrow. The cell has 190 sites, on r²SCAN's lattice, with one mean-value k-point and smooth cutoffs centred on 510 eV (HSE06 and HISS) and 540 eV (DD-r²SCAN and r²SCAN). Each charge's start came from a search of many sites, shapes and spins in r²SCAN and HSE06, on an earlier build. HSE06 relaxed those starts. To find two states that a downhill path joins, one charge's structure is then given the other charge and relaxed. Each method relaxed both states at those spins, and followed each along the line through the minima, with closed shells kept unpolarised. Lower electronic states were searched for at both minima's structures, and not at the other points. The points take a looser SCF tolerance than the default, which moved a test's energy by under 0.2 meV. Where the carrier leaves its orbital on the defect, the difference of the two curves is extended as a straight line. Levels have Kumagai and Oba's correction (Phys. Rev. B 89, 195205), and count from that method's own band edges. The ions beyond the cell are added, as a second vibration that a point charge displaces, to the relaxation energies, Huang–Rhys factors, light, barriers and cross-sections. Cross-sections follow Alkauskas, Yan and Van de Walle (Phys. Rev. B 90, 075202), on each method's anharmonic curves. All take HSE06's electron–phonon coupling with the bands within 26 meV of the edge, uncorrected for the cell's charge, and a point charge's Sommerfeld factor at HSE06's harmonic mean mass. That analysis is by our own code. There is no spin–orbit coupling, dispersion term, vibrational entropy or narrowing of the gap by vibrations.", "lab_check": {"result": "This kind missed most of the marks that were set before it was compared with measurements. Only its levels passed. The figures are HSE06's, mostly for Si, Ge and GaN, and no gate oxide or silicon nitride was checked.", "levels": "Passed in HSE06 and DD-r²SCAN, and missed in the other two. 55 of 57 were found, and missed by 0.13 eV on average (10% of the gap), and by up to 0.67. DD-r²SCAN's missed by 0.13, HISS's by 0.18 and r²SCAN's by 0.28. Differences within a host missed by 0.14 eV, which is 90% of their mean size, though those over 0.2 eV had the right sign in 93% of pairs. The only three in oxides (Ga₂O₃ and ZnO) were all about 0.4 eV too shallow (34 to 71% of their depth). HSE06's gaps of GaN and AlN are 8% too narrow, and the other hybrids' 5 to 16% too wide. Oxides' gaps may be further off.", "relaxation_energies": "Missed. 20 were too large by 0.17 eV on average (53% of the measured mean), as an offset and not a factor, and the other hybrids' were larger still. In GaN about 0.07 eV of that comes from how the measured ones are defined. Changes within a host were good to 28%, and those over 0.1 eV had the right sign in 96% of pairs. Ten phonon energies were 37% too low, largely as they leave out the ions beyond the cell.", "light": "Missed. All 16 energies were too low, by 0.45 eV on average (17%; DD-r²SCAN's missed by 12% and HISS's by 11%) and by up to 1.3 in ZnO, though changes over 0.2 eV within a host all had the right sign. Ten widths in GaN were within 11% on average, but their order was unreliable.", "cross_sections": "Missed badly. 30 of 44 got a value. The 16 that release under three times their relaxation energy were off by a median factor of 10, and by up to 10⁵. The other 14 were off by a median factor of about 6,000, and by up to 10¹⁰ or more, nearly all too low, as were all 7 at attractive centres.", "barriers": "Missed. The cross-sections' own had a value for only 11, which missed by 0.02 eV on average, or as much as their size. Of the 16 classical barriers on the curves, 8 were under 0.1 eV, and the rest were 0.12 to 2.3 eV. So a high barrier or a small cross-section here doesn't show that the real capture is slow."}, "known_error": "A random sample, of 69 levels of 25 defects, was repeated in HSE06 in a cell about twice as large, at one k-point. In gaps over 2 eV the levels moved by 0.3% of the gap on average, the relaxation energies by 1.5% of their mean and the barriers by 5% of theirs. In narrower gaps those were 1.3%, 7% and 27%, the last mostly in a few cases. Cross-sections typically moved under twofold, but at worst by over 10⁵ (in Ge). By the later, fuller set of those repeats, about one in nine distances between the minima, and one in seven Huang–Rhys factors, moved by 10% or more. Searching 26 crossings in all coordinates changed their barriers by about 20% of their mean, and lowered 5 by over 0.1 eV. In a small cell, VASP's HSE06 repeated 172 sums of the two relaxation energies to 0.3% of their mean in the wider gaps, and to 0.5% in the narrower. In one more it ended in another electronic state, and was 55% higher. A barrier that rests on an extended curve is rough. Searching 61 defects again, with three times the random moves, found a lower state at 7 of their 183 stable charges (4%).", "definitions": "Q is the mass-weighted distance along the straight line from the higher charge's minimum (x = 0) to the lower's (x = 1). A charge's relaxation energy is its energy at the other's structure above its own minimum. Its phonon energy is from the cell's curvature along Q about that minimum, and its Huang–Rhys factor counts the phonons in its relaxation. A barrier on the curves is the least classical energy at which the two states meet, with the carrier at its band's edge. Tunnelling or a crossing off the line can make a real activation energy far lower, and a repulsive centre's field adds to it. Marcus's is (released − λ)²/4λ, for the mean relaxation energy λ, where the two are within twofold. A capture is inverted if it releases more than the final charge's relaxation energy. Light's energies are vertical ones, between the level and that band's edge. They're given where they lie in the gap and both charges keep the carrier on the defect, and don't show that it glows. A width is at half height, for a Gaussian. It takes one vibration along the line for all those in the cell, and so is narrower than they would give wherever soft and stiff ones both take part. A cross-section is for direct capture by many phonons alone, into one final structure, and is the coefficient over √(3kT/m), with the density-of-states mass. It leaves out capture through excited or hydrogen-like states, other vibrations, Auger capture and light, so a real one can be far larger. The carrier is taken to be in its band, though many oxides trap holes by themselves. A host's atom between the sites, with an empty site beside it, has sometimes just swung aside by about 1 Å, with its bonds whole. A small v is a vacancy.", "notes_with_values_in_HSE06_unless_they_name_another_method": ["Some of these results are doubtful; see the notes after them."], "band_gap_eV": {"HSE06": 8.11, "DD-r²SCAN": 10.15, "HISS": 9.45, "r²SCAN": 7.15}, "level_above_valence_band_eV": {"HSE06": 7.16, "DD-r²SCAN": 8.41, "HISS": 7.89, "r²SCAN": 6.43}, "distance_between_the_minima_u½Å": {"HSE06": 2.88, "DD-r²SCAN": 2.86, "HISS": 2.81, "r²SCAN": 2.84}, "longest_move_of_an_atom_Å": {"HSE06": 0.28, "DD-r²SCAN": 0.28, "HISS": 0.27, "r²SCAN": 0.27}, "part_of_each_relaxation_energy_from_ions_beyond_the_cell_eV": 0.39, "states": [{"charge": -1, "net_spin_μB": 1, "structure_in_HSE06": "One Ga lies on a 6-fold site of Al, with 6 O at 2.00 to 2.26 Å. One Ga lies on a 6-fold site of Al, with 6 O at 1.89 to 2.08 Å. Those two atoms are 3.39 Å apart.", "relaxation_energy_eV": {"HSE06": 1.72, "DD-r²SCAN": 1.82, "HISS": 1.85, "r²SCAN": 1.67}, "phonon_energy_meV": {"HSE06": 36, "DD-r²SCAN": 39, "HISS": 40, "r²SCAN": 35}, "Huang_Rhys_factor": {"HSE06": 40.0, "DD-r²SCAN": 40.0, "HISS": 40.0, "r²SCAN": 40.0}}, {"charge": -2, "net_spin_μB": 0, "structure_in_HSE06": "One Ga lies 0.53 Å from a 6-fold site of Al, with 6 O at 2.11 to 2.51 Å. One Ga lies on a 6-fold site of Al, with 6 O at 1.90 to 2.11 Å. Those two atoms are 3.23 Å apart.", "relaxation_is_a_rough_one_from_an_extended_curve_in": "r²SCAN", "relaxation_energy_eV": {"HSE06": 1.52, "DD-r²SCAN": 1.75, "HISS": 1.81, "r²SCAN": 1.44}, "phonon_energy_meV": {"HSE06": 37, "DD-r²SCAN": 38, "HISS": 39, "r²SCAN": 36}, "Huang_Rhys_factor": {"HSE06": 34.0, "DD-r²SCAN": 39.0, "HISS": 39.0, "r²SCAN": 32.0}}], "electron_capture": {"reaction": "Ga_Al–Ga_Al(-1) + e⁻ → Ga_Al–Ga_Al(-2)", "centre": "repulsive", "energy_released_eV": {"HSE06": 0.95, "DD-r²SCAN": 1.74, "HISS": 1.55, "r²SCAN": 0.72}, "barrier_on_the_curves_eV": {"HSE06": 0.07, "DD-r²SCAN": 0.0, "HISS": 0.01}, "Marcus's_barrier_eV": {"HSE06": 0.07, "DD-r²SCAN": 0.0, "HISS": 0.01, "r²SCAN": 0.11}, "absorbed_light_that_frees_the_carrier_eV": {"HSE06": 2.67, "DD-r²SCAN": 3.56, "HISS": 3.4, "r²SCAN": 2.38}, "direct_multiphonon_cross_section_at_300_K_cm²": {"HSE06": 2e-16, "DD-r²SCAN": 1.8e-15, "HISS": 1.2e-15, "r²SCAN": 5.1e-17}, "its_range_among_the_hybrids_in_decades": 1.0, "in_HSE06": {"coupling_eV_per_u½Å": 0.14, "coupling_taken_at": "Ga_Al–Ga_Al(-2)", "Sommerfeld_factor_at_300_K": 0.011, "coefficient_at_300_K_cm³_per_s": 3.7e-09, "cross_section_cm²": {"150 K": 3.6e-17, "450 K": 4.7e-16}, "its_activation_energy_near_300_K_eV": 0.06}}, "hole_capture": {"reaction": "Ga_Al–Ga_Al(-2) + h⁺ → Ga_Al–Ga_Al(-1)", "centre": "attractive", "energy_released_eV": {"HSE06": 7.16, "DD-r²SCAN": 8.41, "HISS": 7.89, "r²SCAN": 6.43}, "barrier_on_the_curves_eV": {"HSE06": "over 2.5", "DD-r²SCAN": "over 2.5", "HISS": "over 2.5", "r²SCAN": "over 2.5"}, "Marcus's_barrier_eV": {"HSE06": "over 2.5", "DD-r²SCAN": "over 2.5", "HISS": "over 2.5", "r²SCAN": "over 2.5"}, "emitted_light_eV": {"HSE06": 5.44, "DD-r²SCAN": 6.59, "HISS": 6.04, "r²SCAN": 4.77}, "its_width_at_0_K_eV": {"HSE06": 0.7, "DD-r²SCAN": 0.72, "HISS": 0.73, "r²SCAN": 0.7}, "doubts_on_the_cross_section": "In HSE06 the capture releases over three times its relaxation energy, where one vibration gives far too little, and other routes usually take over. An attractive centre often captures much faster through its hydrogen-like states.", "direct_multiphonon_cross_section_at_300_K_cm²": {"HSE06": "under 1e-24", "DD-r²SCAN": "under 1e-24", "HISS": "under 1e-24", "r²SCAN": "under 1e-24"}, "in_HSE06": {"coupling_eV_per_u½Å": 0.023, "coupling_taken_at": "Ga_Al–Ga_Al(-1)", "Sommerfeld_factor_at_300_K": 31.0}}, "agreement_between_methods": {"the_level_lies": {"in the gap's upper half": "HSE06, DD-r²SCAN, HISS and r²SCAN"}, "the_lower_barrier_on_the_curves_is": {"the electron's": "HSE06, DD-r²SCAN, HISS and r²SCAN"}, "the_electron's_capture_is": {"not inverted": "HSE06, DD-r²SCAN, HISS and r²SCAN"}, "the_hole's_capture_is": {"inverted": "HSE06, DD-r²SCAN, HISS and r²SCAN"}, "range_of_λ_among_the_hybrids_as_percent_of_its_mean": 12}, "atoms_in_HSE06": {"orbital_that_takes_the_carrier": "By Löwdin's projections at x = 0.5 and one k-point, which can make like atoms differ, it has 48% on Ga1 (mostly s), 9% on O4 (mostly p), 9% on O6 (mostly p) and 9% on O5 (mostly p), and 3% on the half of the atoms that is furthest from the defect.", "bonds_and_near_distances_that_change_most_Å_from_-1_to_-2": ["O9–Ga1 2.256 → 2.514", "O10–Ga1 2.257 → 2.512", "O11–Ga1 2.261 → 2.514", "O4–Ga1 1.999 → 2.124", "O6–Ga1 2.011 → 2.123", "O5–Ga1 2.000 → 2.108"], "columns": "atom | place at x = 0, in Å from the defect's middle | move to x = 1, in Å | moments at x = 0 and 1, in μB | Bader charges likewise", "nearest_atoms": ["Ga1 | 0.01 -1.38 -0.98 | 0.00 0.01 0.28 | 0.39 0.00 | 1.46 0.85", "Ga2 | -0.01 1.38 0.98 | -0.01 0.02 -0.02 | 0.01 0.00 | 2.04 2.03", "O1 | 0.77 2.90 1.79 | 0.00 0.00 0.00 | 0.00 0.00 | -1.62 -1.62", "O2 | -1.72 1.27 1.83 | -0.01 0.01 0.02 | 0.00 0.00 | -1.62 -1.63", "O3 | 0.97 -0.06 1.77 | 0.01 0.02 0.00 | 0.01 0.00 | -1.63 -1.64", "O4 | -0.87 0.31 -0.40 | -0.10 0.18 -0.02 | 0.11 0.00 | -1.56 -1.60", "O5 | -1.05 -2.96 -0.36 | -0.09 -0.15 -0.02 | 0.10 0.00 | -1.65 -1.70", "O6 | 1.92 -1.52 -0.36 | 0.18 -0.01 -0.01 | 0.11 0.00 | -1.66 -1.70", "O7 | 1.50 1.35 -0.43 | 0.00 0.00 -0.01 | 0.00 0.00 | -1.66 -1.66", "O8 | -0.71 2.73 -0.44 | 0.01 0.08 -0.02 | 0.01 0.00 | -1.66 -1.66", "O9 | 0.80 -2.69 -2.64 | 0.01 -0.02 -0.03 | 0.04 0.00 | -1.68 -1.70", "O10 | -1.52 -1.42 -2.64 | -0.03 0.00 -0.04 | 0.04 0.00 | -1.68 -1.70", "O11 | 0.75 -0.04 -2.65 | 0.01 0.03 -0.04 | 0.04 0.00 | -1.68 -1.71"]}, "curves_in_HSE06": {"columns": "x | Q in u½Å | the cell's energy in eV above its own minimum, of Ga_Al–Ga_Al(-1) | of Ga_Al–Ga_Al(-2). Brackets mark a point that the curve leaves out, as one charge's electrons are changing their state there or before it, and a dash one that wasn't obtained.", "points": ["-1.86 | -5.35 | (2.664) | –", "-1.63 | -4.70 | (1.841) | (3.494)", "-0.71 | -2.05 | 0.486 | (2.059)", "-0.32 | -0.93 | 0.129 | (1.635)", "0.00 | 0.00 | 0.000 | 1.125", "0.25 | 0.72 | 0.084 | 0.694", "0.50 | 1.44 | 0.336 | 0.324", "0.75 | 2.16 | 0.752 | 0.083", "1.00 | 2.88 | 1.324 | 0.000", "1.33 | 3.82 | 2.282 | 0.142", "1.67 | 4.81 | 3.525 | 0.595", "2.04 | 5.86 | 5.058 | 1.389", "2.43 | 6.99 | 6.927 | 2.585"]}, "host_crystal": {"primitive_cell_Å": ["-4.7596 0.0000 0.0000", "2.3798 -4.1219 0.0000", "-2.3798 1.3740 4.3321"], "supercell_matrix": [[-2, -3, -1], [0, 2, -1], [3, 0, -1]], "nearest_image_Å": 12.7, "means_over_directions_in_r²SCAN": {"optical_permittivity": 3.1, "static_permittivity": 10.1, "mean_longitudinal_optical_phonon_meV": 108}, "masses_of_one_band_and_valley_in_HSE06": {"electron": {"density_of_states": 0.38, "harmonic_mean": 0.38}, "hole": {"density_of_states": 2.1, "harmonic_mean": 0.9}}}, "notes_on_the_results": {"notes_with_values_in_HSE06_unless_they_name_another_method": ["Ga_Al–Ga_Al(-1) is never the lowest charge (a negative U), by at least 0.32 eV: 0 and -2 are equal at 7.48 eV from the valence band's edge."]}, "run_times": ["HSE06 relaxation and search for lower electronic states in our DFT code, 3 runs (190 atoms): 19 to 24 s each on one H100.", "HSE06 in our DFT code: both charges' relaxations, the points of both curves, and the searches for lower electronic states (190 atoms): 144 s on one H100.", "HSE06 relaxation of the perfect supercell, and band edges in the primitive cell, in our DFT code (190 atoms): 22 s on one H200.", "HSE06 electron–phonon couplings with the band edges in our DFT code (190 atoms): 115 s on one H100.", "DD-r²SCAN in our DFT code: both charges' relaxations, the points of both curves, and the searches for lower electronic states (190 atoms): 194 s on one H100.", "DD-r²SCAN relaxation of the perfect supercell, and band edges in the primitive cell, in our DFT code (190 atoms): 14 s on one H200.", "HISS in our DFT code: both charges' relaxations, the points of both curves, and the searches for lower electronic states (190 atoms): 181 s on one H100.", "HISS relaxation of the perfect supercell, and band edges in the primitive cell, in our DFT code (190 atoms): 28 s on one H200.", "r²SCAN in our DFT code: both charges' relaxations, the points of both curves, and the searches for lower electronic states (190 atoms): 846 s on 32 vCPUs (Intel Xeon Platinum 8375C).", "r²SCAN relaxation of the perfect supercell, and band edges in the primitive cell, in our DFT code (190 atoms): 12 s on 32 vCPUs (AMD EPYC)."]}